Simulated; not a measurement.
{"formula": "Sr2Pt12Ge7", "space_group": "P-6", "property": "orbital make-up of the electronic states", "method": {"name": "r²SCAN, with Löwdin's projections of the states", "program": "our DFT code", "known_error": "In our tests on 61 crystals, our DFT code and VASP agreed within 0.05 eV on a centre and 1 point on a share nine times in ten, but another choice of orbitals often changes a share by 10 to 60% of itself, and typically moves a centre by 0.1 eV, or by 0.3 for an early metal's d and 0.7 for a metal's p."}, "notes": ["Our DFT code projects the states on free atoms' orbitals, made orthogonal by Löwdin's method, and our own script averages over energy, so counts and shares are approximate.", "A shell's centre is the mean energy of the middle 80% of its filled states, over all its element's atoms, and its marks are the means around their 10% and 90% points. Its count includes its share of the bonds, so a formally empty shell has one too.", "Energies are from the Fermi level, and states are counted down to −12 eV, or −17 for Ge 4s and Ge 4p. A shell may have gaps between its marks, so its centre is a mean and needn't be a level. Weight in a distant band can pull a mark far out, and the centre too.", "Densities of states are of both spins, and are converged to about 5%, except beside narrow peaks and in dips. Those at the Fermi level are averaged over about 0.1 eV, so beside a steep edge they take in its tail.", "The rest of the states lies in shells that aren't named, such as most elements' outer s, or in no orbital, as between the atoms. Most metals' empty p shells aren't projected on, so their neighbours' counts and shares take in part of that weight.", "The empty d shell of Sr is projected on for the shares, and not for the counts.", "The d shell of Sr is wide enough to take in part of the neighbours' states, so its weight at the Fermi level can be too high.", "These states are calculated without spin–orbit coupling, which would split Pt 5d."], "structure": {"cell": {"a": 10.205, "c": 4.002}, "sites": [["Sr", "1a", 0, 0, 0], ["Sr", "1d", "1/3", "2/3", 0.5], ["Pt", "3j", 0.1129, 0.3968, 0], ["Pt", "3j", 0.396, 0.2163, 0], ["Pt", "3k", 0.0479, 0.7781, 0.5], ["Pt", "3k", 0.5237, 0.0783, 0.5], ["Ge", "1e", "2/3", "1/3", 0], ["Ge", "3j", 0.0714, 0.6184, 0], ["Ge", "3k", 0.2634, 0.0435, 0.5]], "relaxed_in": "r²SCAN", "starting_structure": "a calculated one from the Alexandria database"}, "values": {"filled_shells": {"Pt 5d": {"electrons_per_atom": 9.1, "centre_eV": -3.71, "lower_mark_eV": -6.0, "upper_mark_eV": -1.7}, "Ge 4s": {"electrons_per_atom": 1.5, "centre_eV": -9.63, "lower_mark_eV": -11.3, "upper_mark_eV": -2.4}, "Ge 4p": {"electrons_per_atom": 2.9, "centre_eV": -4.61, "lower_mark_eV": -7.0, "upper_mark_eV": -1.0}}, "states_at_the_fermi_level_per_eV_per_atom": 0.37, "mean_states_per_eV_per_atom_in_ranges_from_the_fermi_level": {"−1.5 to 0 eV": 0.4, "−0.3 to 0 eV": 0.5, "0 to 0.3 eV": 0.29, "0 to 1.5 eV": 0.37}, "shares_at_the_fermi_level_percent": {"Pt 5d": 50, "Ge 4p": 25, "Sr 4d": 9, "Ge 4s": 5, "the rest": 9}, "states_at_the_fermi_level_per_eV_per_atom_of_its_element": {"Sr 4d": 0.37, "Pt 5d": 0.33, "Ge 4s": 0.06, "Ge 4p": 0.28}}, "ground_state": {"method": "r²SCAN", "program": "our DFT code", "energy_above_hull_meV_per_atom": 23, "magnetic_order": "none"}, "notes_on_the_results": {"notes": ["Within 1.5 eV of the Fermi level the density of states, per eV and atom and averaged over about 0.1 eV, is highest (0.55) at −0.20 eV. Within 1.5 eV of the Fermi level it is lowest (0.25) at +0.25 eV.", "The remaining notes are on the crystal's structure and ground state.", "Another structure of this formula, one built by analogy with a form of Sr₂Pd₁₂Ge₇, in space group P-3, lies 15 meV per atom below the crystal."]}, "run_times": {"this_property": ["Our DFT code, r²SCAN single point with density of states, 2 runs (21 atoms, 144 k-points, 1,024-point k-mesh for the density of states): 88 s to 2.5 min each on 16 vCPUs.", "Of these, the runs added for the analysis of the shells (methods run: r²SCAN) used 23 vCPU-minutes.", "Of these, the runs added for the analysis of the Fermi level (methods run: r²SCAN) used 40 vCPU-minutes.", "A calculation may also rest on runs that weren't added for it."]}}